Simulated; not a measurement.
{"formula": "U2V2O11", "space_group": "P2_1/c", "property": "Bader charges", "method": {"name": "r²SCAN, with Bader's analysis of the density", "program": "our DFT code", "known_error": "In our tests on over 100 crystals, our DFT code's and VASP's mean charges of an element differed by 0.01 e in the median, and by about 0.3 e at most, in perchlorates, where our DFT code's match a calculation with all the electrons."}, "notes": ["Sites are numbered by element in the order of the structure's list, and are given only where an element's atoms differ by 0.05 e or more.", "A Bader charge is not an oxidation state: in a salt it's usually smaller, and in an alloy it also counts how the atoms share the space.", "Our own script averages the atoms' charges, and gives any maximum of the density on a bond between two like atoms of a non-metal or metalloid to those atoms.", "The values leave out spin–orbit coupling.", "The remaining notes are on the crystal's structure and ground state.", "Where empty 5f levels set the gap, that in r²SCAN can be far narrower than a hybrid functional's, and we haven't tested it against measurement.", "With spin–orbit coupling a gap in r²SCAN is usually too narrow, so it needn't be nearer the real one than the gap without."], "structure": {"cell": {"a": 5.798, "b": 13.143, "c": 7.309, "beta": 119.81}, "sites": [["U", "4e", 0.3362, 0.1767, 0.6704], ["V", "4e", 0.2939, 0.0717, 0.1485], ["O", "2a", 0, 0, 0], ["O", "4e", -0.0043, 0.1478, 0.5498], ["O", "4e", 0.2881, 0.153, 0.3273], ["O", "4e", 0.3335, 0.1578, 0.9926], ["O", "4e", 0.3181, 0.6968, 0.7023], ["O", "4e", 0.4487, 0.0081, 0.7357]], "relaxed_in": "r²SCAN", "starting_structure": "a calculated one from the Materials Project"}, "values": {"mean_charges_e": {"U": 3.08, "V": 2.29, "O": -0.98}, "charges_of_unlike_sites_e": {"O1": -1.06, "O2": -0.86, "O3": -1.06, "O4": -1.05, "O5": -0.88, "O6": -0.99}, "mean_basin_volumes_Å3": {"U": 15.1, "V": 7.8, "O": 17.1}}, "ground_state": {"method": "r²SCAN", "program": "our DFT code", "energy_above_hull_meV_per_atom": 12, "magnetic_order": "none"}, "notes_on_the_results": {"notes": ["The basins leave out 3% of the cell, where the density is under 0.001 electrons per bohr³."]}, "run_times": {"this_property": ["Our DFT code, r²SCAN single point with Bader charges (30 atoms, 80 k-points): 54 s on 16 vCPUs (AMD EPYC)."]}}